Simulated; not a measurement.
{"formula": "CuGaZrSe3", "space_group": "Cmcm", "property": "electronic permittivity and Born charges", "method": {"name": "HSE06 perturbation theory, with the ions held, on the structure from r²SCAN", "program": "dft", "known_error": "In our tests of HSE06 on 19 crystals without moments, the electronic permittivity was typically 2% from the measured one, and at worst 35% too low."}, "notes": ["The remaining notes are on the crystal's structure and ground state.", "r²SCAN puts Cu's and Ag's filled d levels too high, so such a compound's gap is typically 0.6 to 1.1 eV too narrow, and can close."], "caution": "Some of these results are doubtful; see the notes after them.", "values": {"electronic_permittivity": null, "refractive_index": null, "principal_refractive_indices": null, "birefringence": null, "reflectance_below_the_gap": null, "electronic_polarisability_Å3_per_formula_unit": null, "electronic_permittivity_tensor": null, "born_charges_e": null}, "structure": {"cell": {"a": 3.827, "b": 13.729, "c": 10.093}, "sites": [["Cu", "4c", 0, 0.4672, 0.25], ["Ga", "4c", 0, 0.7546, 0.25], ["Zr", "4a", 0, 0, 0], ["Se", "4c", 0, 0.0774, 0.25], ["Se", "8f", 0, 0.3658, 0.0568]], "relaxed_in": "r²SCAN", "starting_structure": "a calculated one from the Alexandria database"}, "ground_state": {"method": "r²SCAN", "program": "dft", "energy_above_hull_meV_per_atom": 135, "magnetic_order": "none"}, "notes_on_the_results": {"notes": ["The numbers that follow are only as calculated, and are too unsure to count as results. The response to a field didn't converge with the k-points of our usual mesh, and no finer one was run.", "Electronic permittivity ε∞, with the ions held: 11.67 along a, 9.95 along b and 12.06 along c, with a mean of 11.23. Well below the gap and above the vibrations, the mean gives a refractive index of 3.351, and the birefringence is 0.317.", "Born charges in e, as means over directions: Cu +0.09 (principal values −0.33, +0.21 and +0.39), Ga +2.67 (principal values +2.08, +2.56 and +3.38), Zr +6.10 (principal values +3.21, +7.38 and +7.71), Se1 −2.91 (principal values −4.99, −2.09 and −1.66), Se2 −2.97 (principal values −4.24, −3.03 and −1.64).", "Where the gap without exact exchange is narrow or closed, as it is here, HSE06's electronic permittivity can be far off.", "The structure's stability wasn't tested in HSE06. In r²SCAN a vibration at Γ is imaginary, at 32i cm⁻¹."]}, "run_times": {"this_property": ["HSE06 single point (12 atoms, 48 k-points): 91 s on 16 vCPUs (Intel Xeon).", "HSE06 DFPT permittivity and Born charges with their ground state (12 atoms, 48 k-points): 32 min on 32 vCPUs (Intel Xeon).", "Together these used 17 vCPU-hours."]}}